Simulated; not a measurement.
{"formula": "Sc2(TeO3)3", "space_group": "P6_3/m", "property": "band gap", "method": {"name": "HSE06, without phonons or spin–orbit coupling, but for the values that name the coupling", "program": "dft", "known_error": "In our tests on crystals other than halides to which it gave 4 to 6 eV, HSE06 missed 14 measured band gaps by 0.4 eV on average, nearly always too narrow, and 28 edges of absorption by as much, either way."}, "notes": ["The change that spin–orbit coupling makes to the gap is from HSE06 made self-consistent with it."], "caution": "The crystal's structure or ground state is in some doubt; see the notes after the results.", "values": {"band_gap_eV": 5.2, "gap_type": "direct", "valence_top_at": "K", "conduction_bottom_at": "K", "least_direct_gap_eV": 5.2, "band_gap_with_spin_orbit_eV": 5.18, "least_direct_gap_with_spin_orbit_eV": 5.18}, "structure": {"cell": {"a": 8.428, "c": 7.689}, "sites": [["Sc", "4f", "1/3", "2/3", 0.0476], ["Te", "6h", 0.2913, 0.0242, 0.25], ["O", "6h", 0.1278, 0.5225, 0.25], ["O", "12i", 0.1791, 0.76, 0.5671]], "relaxed_in": "r²SCAN", "starting_structure": "a guess, made by putting other elements into another crystal's structure, and relaxing or resizing it with learned potentials"}, "ground_state": {"method": "r²SCAN", "program": "dft", "energy_above_hull_meV_per_atom": 14, "band_gap_eV": 4.26, "band_gap_with_spin_orbit_eV": 4.24, "magnetic_order": "none"}, "notes_on_the_results": {"notes": ["The valence bands are as high at H, to within 0.01 eV.", "The remaining notes are on the crystal's structure and ground state.", "The crystal lies 14 meV per atom above another structure of this formula, one built by analogy with a form of In₂Te₃O₉, in space group Pnma.", "Another structure of this formula, a measured one (COD 4338818) in space group P2_1/c, lies 7 meV per atom below the crystal."]}, "run_times": {"this_property": ["HSE06 single point with band energies, 2 runs (28 atoms): 29 s (12 k-points, bands at 2 k-points) and 38 s (3×3×3 k-mesh, bands at 4 k-points) on 16 vCPUs (AMD EPYC).", "HSE06+SOC single point with band energies (28 atoms, 12 k-points, bands at 2 k-points): 1.8 min on 32 vCPUs (AMD EPYC).", "Together these used 77 vCPU-minutes."]}}